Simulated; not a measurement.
{"formula": "Fe2SbSe3", "space_group": "Pm", "property": "band gap", "method": {"name": "HSE06, without phonons or spin–orbit coupling", "program": "dft", "known_error": "In our tests HSE06 left no gap in two magnets that are measured to have one of about 1 eV or more."}, "notes": ["The calculation keeps the crystal's symmetry, so it could miss a gap that needs orbitals or charges to order, or atoms to pair.", "The remaining notes are on the crystal's structure and ground state.", "A non-collinear magnetic order, of which none was calculated, may be lower.", "Without a U, r²SCAN can turn an insulating sulfide or selenide with moments into a metal, as r²SCAN did GaV₄S₈ in our tests, though most such metals had no gap in HSE06 either.", "r²SCAN can give a metal moments that are too large, or that the real one lacks, and can choose the wrong order."], "structure": {"cell": {"a": 5.356, "b": 3.63, "c": 6.289, "beta": 95.91}, "sites": [["Fe", "1a", 0, 0, 0], ["Fe", "1b", 0.472, 0.5, 0.5227], ["Sb", "1a", 0.7888, 0, 0.3729], ["Se", "1a", 0.198, 0, 0.6468], ["Se", "1b", 0.267, 0.5, 0.1609], ["Se", "1b", 0.713, 0.5, 0.8631]], "relaxed_in": "r²SCAN", "starting_structure": "a calculated one from the Open Quantum Materials Database"}, "values": {"band_gap_eV": 0.0}, "ground_state": {"method": "r²SCAN", "program": "dft", "energy_above_hull_meV_per_atom": 157, "band_gap_eV": 0.0, "band_gap_with_spin_orbit_eV": 0.0, "magnetic_order": "antiferromagnetic"}, "run_times": {"this_property": ["HSE06 single point with band energies, 2 runs (12 atoms, 72 k-points, bands at 8 k-points, spin-polarised): 2.0 to 2.4 min each on 16 vCPUs (AMD EPYC).", "PBEsol+U single point, 6 runs (12 atoms, 12 k-points, spin-polarised): 6 to 17 s each on 4 vCPUs (AMD EPYC), summing to 73 s.", "PBEsol+U search for the lowest filling of the orbitals (12 atoms, 12 k-points, spin-polarised, light settings): 3.1 min on 4 vCPUs (AMD EPYC).", "Together these used 88 vCPU-minutes."]}}